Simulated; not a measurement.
{"formula": "BaZnF4", "space_group": "Cmc2_1", "property": "the elastic constants, and the bulk, shear and Young's moduli", "method": {"name": "small strains, starting from the crystal as relaxed in rVV10", "program": "VASP 6.6.1", "run_in": "rVV10", "as_run": ["VASP strained the relaxed crystal, in rVV10."], "by_quantity": ["bulk modulus: rVV10, Hill's mean"], "in_general": "The cell is strained slightly along each independent direction, its atoms are relaxed, and the elastic constants are read from the stresses, in the ground state's own method and magnetic order. The moduli are Hill's means for a dense polycrystal at 0 K. They say how a perfect crystal gives at first, and nothing of when it yields or breaks. Our DFT code, VASP or ABINIT gives the forces and stresses, and our own scripts fit the constants to them. Outside our DFT code they also relax the atoms, and they correct VASP's stress for its cutoff."}, "notes": ["VASP strained the relaxed crystal, in rVV10."], "values": {"bulk_modulus_in_GPa": 60, "shear_modulus_in_GPa": 25, "Young's_modulus_in_GPa": 65}, "structure": {"cell": {"a": 4.259, "b": 14.585, "c": 5.872}, "sites": [["Ba", "4a", 0, 0.1468, 0], ["Zn", "4a", 0, 0.4115, 0.0376], ["F", "4a", 0, 0.0773, 0.55], ["F", "4a", 0, 0.2995, 0.2421], ["F", "4a", 0, 0.3299, 0.7653], ["F", "4a", 0, 0.4695, 0.3696]], "relaxed_in": "rVV10", "starting_structure": "a measured one from the Crystallography Open Database"}, "notes_on_the_results": {"notes": ["Elastic constants in GPa (atoms relaxed under strains of about 1%, x along a and y in the plane of a and b): C₁₁ = 133, C₁₂ = 45.9, C₁₃ = 65.0, C₂₂ = 72.5, C₂₃ = 36.2, C₃₃ = 77.6, C₄₄ = 17.9, C₅₅ = 39.9, C₆₆ = 27.6.", "A polycrystal, by Hill's mean: bulk modulus 59.9 GPa, shear modulus 24.6 GPa, Young's modulus 64.9 GPa, Poisson's ratio 0.32."]}, "run_times": {"this_calculation": ["The learned potential PET-OMat, finite-difference Hessian to precondition DFT's relaxation, 7 runs (12 atoms): 9 to 13 s each on 4 vCPUs, summing to 79 s.", "VASP, rVV10 relaxation in a fixed cell for the elastic constants, 7 runs (12 atoms, 135 k-points): from 4.2 min (2 steps) to 6.0 min (3 steps) on 16 vCPUs, summing to 36 min.", "Together these used 9.7 vCPU-hours."]}}